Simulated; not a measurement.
{"formula": "MnCuAu", "space_group": "I4mm", "property": "relaxed structure and formation energy", "method": {"name": "r²SCAN", "program": "our DFT code", "known_error": "On magnetic metals in our tests, it missed measured formation enthalpies by 0.08 eV per atom and volumes by 2% on average. Its competing phases and elements may have used any of our builds. Put on one zero, their energies agreed within 0.13 meV per atom in nine of ten, but about one magnetic run in fifty ended in another state."}, "notes": ["A learned potential took the relaxation's first steps, and DFT finished it. No distortion of lower symmetry was looked for, except any that an order of spins or orbitals brings, so the crystal may be unstable against one.", "The values with spin–orbit coupling rest on a further run, with no atom moved and the spins started along c. All the others leave it out. In our tests on six compounds, our DFT code and VASP differed by 0.01 eV per atom on average in the coupling's effect on the formation energy.", "The hull is built from a list of measured and predicted phases of these elements, in the same method. Most of those were relaxed by a learned potential and then loosely by DFT, which in a few left the potential's cell as it was.", "In our tests the cohesive energies of 22 transition metals missed by 0.4 eV per atom on average, and a compound carries its elements' errors in proportion.", "The states at the Fermi level are averaged over about 0.1 eV.", "The formation energy is relative to antiferromagnetic δ-Mn (lower in r²SCAN than its usual form), fcc Cu and fcc Au.", "Our list of phases has no other structure of this formula, so none was compared.", "r²SCAN can give a metal moments that are too large, or that the real one lacks, and can choose the wrong order.", "r²SCAN's large moments on Mn made several metals' volumes over 5% too large in our tests."], "values": {"formation_energy_eV_per_atom": -0.192, "energy_above_hull_meV_per_atom": 38, "cohesive_energy_eV_per_atom": 3.71, "band_gap_eV": 0.0, "states_at_fermi_level_per_eV_per_atom": 0.27, "unenhanced_sommerfeld_coefficient_mJ_per_K2_per_mol_of_atoms": 0.63, "density_g_per_cm3": 11.91, "volume_Å3_per_atom": 14.65, "magnetic_order": "ferromagnetic", "kind_of_order_is_decided_in_this_method": true, "net_moment_μB_per_formula_unit": 4.09, "formation_energy_with_spin_orbit_eV_per_atom": -0.206, "band_gap_with_spin_orbit_eV": 0.0, "states_at_fermi_level_with_spin_orbit_per_eV_per_atom": 0.27, "dimensions_of_bonding": 3, "is_polar": true, "nearest_neighbours_Å": {"Mn–Cu": 2.64, "Cu–Au": 2.7}, "neighbours": {"Mn": "5 Cu (4 at 2.64 and 1 at 2.88 Å) and 5 Au (4 at 2.71 and 1 at 2.74 Å)", "Cu": "5 Mn (4 at 2.64 and 1 at 2.88 Å) and 5 Au (4 at 2.70 and 1 at 2.76 Å)", "Au": "5 Cu (4 at 2.70 and 1 at 2.76 Å) and 5 Mn (4 at 2.71 and 1 at 2.74 Å)"}, "shortest_distances_of_other_pairs_Å": {"Mn–Mn": 3.24, "Cu–Cu": 3.24, "Au–Au": 3.24}, "lowest_mixture_of_other_formulas": [{"formula": "MnAu", "space_group": "P4/mmm", "share_of_atoms": 0.667, "formation_energy_eV_per_atom": -0.345, "structure_is_from": "the Materials Project"}, {"formula": "Cu", "share_of_atoms": 0.333}], "energy_above_that_mixture_meV_per_atom": 38}, "structure": {"cell": {"a": 3.238, "c": 8.386}, "sites": [["Mn", "2a", 0, 0, 0], ["Cu", "2a", 0, 0, 0.3436], ["Au", "2a", 0, 0, 0.6733]], "relaxed_in": "r²SCAN", "before_relaxation": {"source": "a calculated one from the Alexandria database", "space_group": "I4mm", "cell": {"a": 3.258, "c": 8.447}, "sites": [["Mn", "2a", 0, 0, 0], ["Cu", "2a", 0, 0, 0.3454], ["Au", "2a", 0, 0, 0.6735]]}}, "run_times": {"relaxation_and_ground_state": ["The learned potential PET-OMat, first guess at the structure, which DFT may not use (3 atoms): 13 s on 4 vCPUs (AMD EPYC).", "Our DFT code, r²SCAN single point, 8 runs (spin-polarised): from 7 s (3 atoms, 200 k-points) to 39 s (6 atoms, 576 k-points, light settings) on 4 vCPUs (AMD EPYC), summing to 2.8 min.", "Our DFT code, r²SCAN single point, 3 runs (12 atoms, spin-polarised): from 14 s (288 k-points, light settings) to 17 s (484 k-points) on 16 vCPUs (AMD EPYC), summing to 45 s.", "Our DFT code, r²SCAN relaxation, 2 runs (spin-polarised, 5 steps): 17 s (3 atoms, 864 k-points) and 26 s (6 atoms, 384 k-points) on 4 vCPUs (AMD EPYC).", "Our DFT code, r²SCAN relaxation, 2 runs (spin-polarised): 28 s (12 atoms, 256 k-points, 6 steps) and 29 s (3 atoms, 5,400 k-points, 5 steps) on 16 vCPUs (AMD EPYC).", "Our DFT code, r²SCAN single point with band energies (3 atoms, 5,400 k-points, bands at 387 k-points, spin-polarised): 17 s on 16 vCPUs (AMD EPYC).", "Our DFT code, r²SCAN single point with density of states (3 atoms, 3,087 k-points, spin-polarised): 33 s on 4 vCPUs (AMD EPYC).", "Our DFT code, r²SCAN+SOC single point with density of states (3 atoms, 3,087 k-points): 28 s on 16 vCPUs (AMD EPYC).", "Together these used 56 vCPU-minutes."]}}